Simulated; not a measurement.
{"material": "amorphous SiO₂/largely crystalline HfO₂ with an oxide layer of 75% Al and 25% Sr", "family": "dipole layers between amorphous silica and largely crystalline hafnia", "design": {"dopant": "Al", "codopant": "Sr", "share": 25}, "added_cations_1e14_per_cm2": {"Al": 5.44, "Sr": 1.81}, "method": "Learned potentials made this structure. NEP89 quenched the two films, and PET-MAD relaxed them, and then, with every mass set to 25 u, melted the middle of the stack at 5000 K, held it at 3200 K for 4.5 ps, cooled it to 1400 K in 9 ps and then to 100 K, and relaxed it. r²SCAN at 500 eV (PAW, Γ point, dipole correction) then relaxed it for up to 12 steps, towards 0.12 eV/Å. Atoms tagged 0 stayed where the potentials put them, and those tagged 2 moved as one body. The undoped stacks' and crystalline oxides' values were calculated beforehand in the DFT code, with the same PAW files. A threshold shift is the vacuum step of a blank, which is the same stack with a layer of HfO₂, less this stack's.", "check_against_measurements": "This method missed its check: for six elements, differences between mean shifts were 0.32 V off, where 0.25 was allowed and predicting no change gives 0.44. That supports a large change's direction, and not its size. The other quantities are unchecked. Measured with Al alone, in other stacks: +40 mV for each 10¹⁴/cm² (Suarez-Segovia et al., IEEE Electron Device Letters), and +0.12 V for 0.56 nm of its oxide (Zheng et al., IEEE Transactions on Electron Devices, 2022). Measured with Sr alone, in other stacks: the most negative of five caps of unknown dose (Kirsch et al., Applied Physics Letters, 2008), whose shifts were 0.25 to 0.6 V in size (Sivasubramani et al., VLSI Symposium 2007).", "limits": "There is no silicon channel, gate metal or fixed charge, and the layer was put at the interface by hand. The potentials have no explicit long-range electrostatics. PET-MAD's energies favour large dipoles more than r²SCAN's do, so it probably exaggerates differences between layers. The slab's free faces can set its gap. The melt's height is fixed by an assumed volume for each oxide, which the added thickness mostly repeats.", "note": "This is one small glass. Its step scatters from glass to glass by 0.6 to 1.2 V, depending on the layer, so only the mean of many is a prediction. A state's shares are as the DFT code divides it among the atoms, and another division would give other shares.", "zero_of_the_shifts": "The blank only adds HfO₂ to HfO₂, which should shift nothing, yet its vacuum step lies 0.26 ± 0.05 V from that of the stack with no layer, for an unknown cause. So the zero of these shifts is unsure by about that much, and those from the blank were mostly more negative than the measured ones. This layer's mean shift is negative from the blank and positive from the stack with no layer, so the calculation doesn't show which way it moves a threshold.", "threshold_shift_of_all_cells_V": {"mean": -0.218, "standard_error": 0.081, "cells": 128, "mean_from_the_stack_with_no_layer": 0.046}, "r2SCAN": {"vacuum_step_hafnia_less_silica_eV": -0.582, "slab_gap_eV": 4.2, "highest_filled_state_shares": {"Si": 0.0, "O": 0.95, "Hf": 0.04, "Al": 0.0, "Sr": 0.0}, "lowest_empty_state_shares": {"Si": 0.07, "O": 0.65, "Hf": 0.11, "Al": 0.09, "Sr": 0.08}, "threshold_shift_V": -1.034, "largest_force_left_eV_per_angstrom": 0.118, "dopants": {"Al": {"effective_coordination_number": 4.29, "oxygen_bond_angstrom": 1.795, "share_of_its_oxygens_on_Si": 0.23, "share_of_its_oxygens_on_Hf": 0.68}, "Sr": {"effective_coordination_number": 4.65, "oxygen_bond_angstrom": 2.511, "share_of_its_oxygens_on_Si": 0.1, "share_of_its_oxygens_on_Hf": 0.9}}, "Si_O_Si_bridges": 44, "oxygens_on_one_Si": 8, "O_O_bonds": 0}, "structure_from_the_learned_potentials": {"cell_angstrom": [10.5, 10.5, 29.0], "elements": "Si O Si O O O O O O Si O O O O Si Si O Si O Si O O O O Si O Si Si O O Si O O Si Si Si O O O Si O Si O O O Si Si Si Si O O O O O O O O O O O Si Si O O Si O O Si O O O O Hf O O O O O O O O O O O Hf Hf Hf O Hf O O O O O Hf Hf O O Hf O Hf O O O Hf O O O O Hf Hf O O Hf O O O O Hf Hf O O Hf Hf O O Hf O O Hf O O O Hf Hf O O O Hf O Hf O Hf O Al O O O Al O O O Sr O O Al O Al Al Sr Al O O", "tags": "1110101011001010111000011000011000001001101011011110011011100010000111001111212221121112122211122121222212112221222121112112111221111221122122221111111111111111111", "positions_angstrom": [[4.439, 9.669, 11.813], [0.266, 0.944, 10.837], [1.339, 7.553, 13.871], [9.895, 1.526, 6.418], [6.116, 2.101, 12.395], [2.95, 8.216, 5.696], [0.747, 3.084, 19.269], [3.954, 6.67, 9.121], [8.742, 1.747, 12.204], [10.298, 1.392, 12.369], [7.539, 0.433, 5.65], [5.524, 9.154, 5.621], [1.32, 7.47, 12.235], [8.316, 4.594, 8.062], [6.939, 8.912, 10.81], [4.426, 3.384, 8.944], [3.468, 2.412, 12.693], [7.248, 4.463, 9.302], [2.036, 2.716, 10.501], [0.412, 2.685, 6.961], [1.203, 8.597, 7.607], [1.874, 0.763, 8.586], [1.94, 2.366, 6.545], [7.401, 5.816, 10.179], [8.317, 6.497, 11.336], [10.326, 4.081, 6.396], [7.068, 9.426, 6.091], [8.041, 10.284, 8.691], [0.317, 2.795, 8.59], [6.03, 8.138, 9.73], [2.136, 3.166, 12.046], [9.375, 7.399, 7.642], [2.1, 6.208, 7.19], [9.219, 7.242, 6.024], [4.06, 9.236, 6.351], [2.875, 1.327, 7.396], [0.751, 2.683, 12.756], [3.12, 4.274, 8.616], [8.546, 5.795, 5.699], [7.544, 2.805, 12.053], [5.991, 9.203, 12.076], [1.636, 7.568, 6.418], [8.276, 8.094, 11.068], [5.764, 4.244, 8.591], [7.548, 3.359, 10.515], [4.685, 2.036, 11.672], [8.265, 1.59, 6.527], [4.476, 8.158, 9.329], [0.664, 6.905, 10.847], [4.651, 3.137, 10.514], [7.496, 10.303, 10.188], [0.289, 7.352, 5.491], [3.415, 0.221, 6.352], [9.86, 6.009, 11.225], [3.727, 8.733, 10.678], [9.588, 9.929, 8.355], [7.754, 3.744, 13.379], [4.432, 0.595, 11.04], [10.325, 0.524, 13.746], [7.849, 1.303, 8.105], [10.303, 8.498, 8.405], [2.657, 5.803, 8.665], [1.583, 6.003, 9.866], [7.112, 9.356, 7.723], [8.732, 4.411, 6.518], [4.313, 8.902, 7.902], [8.168, 8.371, 5.49], [1.061, 1.752, 9.626], [3.866, 9.816, 13.276], [0.176, 8.15, 9.932], [4.19, 2.051, 8.041], [7.878, 3.098, 6.025], [4.332, 9.859, 18.15], [4.171, 3.072, 19.7], [0.74, 5.828, 19.837], [3.456, 3.731, 15.264], [0.663, 4.193, 23.509], [2.782, 2.934, 17.642], [4.164, 4.194, 23.509], [0.664, 9.442, 23.51], [9.416, 1.784, 21.5], [4.259, 0.579, 19.846], [1.153, 8.224, 19.102], [7.664, 9.441, 23.509], [9.161, 7.158, 16.072], [3.591, 5.091, 13.946], [5.694, 7.157, 19.43], [4.165, 9.442, 23.509], [4.173, 4.452, 18.272], [5.915, 9.759, 21.69], [5.912, 1.786, 21.5], [9.415, 9.759, 21.689], [3.853, 8.128, 19.13], [7.969, 8.807, 16.179], [0.836, 4.575, 17.829], [2.413, 8.292, 23.08], [4.161, 7.002, 23.447], [2.465, 4.7, 12.344], [9.415, 3.042, 23.082], [5.927, 0.683, 17.785], [4.165, 5.627, 21.979], [7.666, 4.192, 23.51], [7.667, 7.0, 23.45], [4.166, 1.752, 23.457], [9.814, 7.224, 19.246], [2.414, 4.511, 21.691], [10.409, 7.208, 14.501], [7.936, 5.614, 15.541], [9.415, 4.506, 21.687], [5.915, 3.042, 23.083], [9.415, 8.291, 23.081], [7.651, 3.245, 19.671], [0.664, 7.0, 23.454], [4.166, 0.38, 21.984], [2.408, 7.038, 21.496], [4.146, 5.782, 19.906], [0.665, 1.751, 23.455], [0.171, 9.93, 16.682], [7.487, 4.819, 18.25], [7.832, 10.062, 17.846], [2.416, 1.789, 21.502], [7.736, 6.392, 12.803], [9.345, 2.17, 19.324], [2.414, 3.044, 23.084], [0.548, 0.612, 19.747], [8.819, 1.33, 17.555], [2.414, 1.786, 19.372], [5.916, 4.509, 21.692], [5.915, 7.035, 21.498], [5.99, 1.991, 19.363], [7.408, 5.901, 19.935], [9.278, 3.998, 17.855], [0.777, 3.463, 16.092], [7.666, 0.377, 21.982], [0.664, 5.629, 21.98], [6.217, 8.764, 18.386], [5.631, 5.976, 17.779], [7.664, 1.75, 23.452], [0.666, 0.379, 21.983], [8.279, 6.76, 17.929], [7.667, 5.626, 21.98], [9.418, 7.034, 21.498], [5.914, 8.292, 23.08], [2.416, 9.763, 21.692], [2.424, 6.956, 19.482], [9.357, 9.138, 18.796], [1.69, 9.066, 14.468], [5.96, 3.481, 17.814], [2.316, 2.614, 15.94], [7.675, 0.642, 19.811], [5.468, 5.628, 14.162], [2.59, 6.681, 14.454], [5.802, 7.58, 15.853], [0.08, 6.438, 17.33], [2.561, 5.688, 18.0], [0.705, 9.825, 18.398], [2.412, 0.142, 18.127], [0.696, 10.399, 15.13], [7.179, 5.289, 13.959], [9.056, 2.854, 15.567], [3.223, 9.971, 14.845], [2.229, 0.939, 15.286], [4.177, 9.381, 16.161]]}, "structure_after_r2SCAN": {"cell_angstrom": [10.5, 10.5, 29.0], "elements": "Si O Si O O O O O O Si O O O O Si Si O Si O Si O O O O Si O Si Si O O Si O O Si Si Si O O O Si O Si O O O Si Si Si Si O O O O O O O O O O O Si Si O O Si O O Si O O O O Hf O O O O O O O O O O O Hf Hf Hf O Hf O O O O O Hf Hf O O Hf O Hf O O O Hf O O O O Hf Hf O O Hf O O O O Hf Hf O O Hf Hf O O Hf O O Hf O O O Hf Hf O O O Hf O Hf O Hf O Al O O O Al O O O Sr O O Al O Al Al Sr Al O O", "tags": "1110101011001010111000011000011000001001101011011110011011100010000111001111212221121112122211122121222212112221222121112112111221111221122122221111111111111111111", "positions_angstrom": [[4.312, 9.712, 11.726], [0.129, 0.806, 10.668], [1.177, 7.251, 13.813], [9.895, 1.526, 6.418], [6.042, 1.949, 12.264], [2.95, 8.216, 5.696], [0.183, 2.63, 19.013], [3.954, 6.67, 9.121], [8.636, 1.577, 12.108], [10.154, 1.08, 12.226], [7.539, 0.433, 5.65], [5.524, 9.154, 5.621], [1.27, 7.282, 12.181], [8.316, 4.594, 8.062], [6.884, 8.923, 10.827], [4.426, 3.384, 8.944], [3.412, 2.502, 12.709], [7.24, 4.429, 9.28], [1.969, 2.583, 10.517], [0.412, 2.685, 6.961], [1.203, 8.597, 7.607], [1.874, 0.763, 8.586], [1.94, 2.366, 6.545], [7.315, 5.735, 10.228], [8.223, 6.46, 11.367], [10.326, 4.081, 6.396], [7.068, 9.426, 6.091], [8.041, 10.284, 8.691], [0.317, 2.795, 8.59], [6.012, 8.127, 9.734], [1.931, 2.988, 12.059], [9.375, 7.399, 7.642], [2.1, 6.208, 7.19], [9.219, 7.242, 6.024], [4.06, 9.236, 6.351], [2.875, 1.327, 7.396], [0.669, 2.264, 12.755], [3.12, 4.274, 8.616], [8.546, 5.795, 5.699], [7.469, 2.641, 11.873], [5.874, 9.297, 12.023], [1.636, 7.568, 6.418], [8.187, 8.067, 11.14], [5.764, 4.244, 8.591], [7.523, 3.213, 10.359], [4.579, 2.043, 11.634], [8.265, 1.59, 6.527], [4.466, 8.153, 9.313], [0.581, 6.806, 10.801], [4.59, 3.189, 10.527], [7.488, 10.285, 10.184], [0.289, 7.352, 5.491], [3.415, 0.221, 6.352], [9.749, 5.951, 11.174], [3.661, 8.74, 10.604], [9.588, 9.929, 8.355], [7.666, 3.639, 13.119], [4.221, 0.644, 10.964], [10.079, 0.045, 13.448], [7.849, 1.303, 8.105], [10.303, 8.498, 8.405], [2.657, 5.803, 8.665], [1.531, 5.945, 9.817], [7.112, 9.356, 7.723], [8.732, 4.411, 6.518], [4.313, 8.902, 7.902], [8.168, 8.371, 5.49], [0.993, 1.687, 9.587], [3.65, 9.845, 13.14], [0.124, 8.101, 9.928], [4.19, 2.051, 8.041], [7.878, 3.098, 6.025], [3.838, 9.417, 17.905], [3.655, 2.626, 19.287], [0.184, 5.352, 19.51], [3.142, 3.521, 15.365], [0.121, 3.714, 23.163], [2.111, 2.55, 17.401], [3.623, 3.714, 23.163], [0.122, 8.963, 23.164], [8.874, 1.304, 21.154], [3.724, 0.148, 19.533], [0.631, 7.766, 18.826], [7.122, 8.962, 23.163], [8.773, 6.853, 15.806], [3.329, 4.755, 13.894], [5.174, 6.678, 19.089], [3.624, 8.962, 23.163], [3.646, 4.011, 17.836], [5.373, 9.28, 21.344], [5.371, 1.307, 21.154], [8.874, 9.279, 21.343], [3.336, 7.666, 18.811], [7.483, 8.442, 15.865], [0.313, 4.153, 17.592], [1.872, 7.812, 22.734], [3.619, 6.522, 23.101], [1.996, 4.528, 12.416], [8.874, 2.563, 22.736], [5.42, 0.271, 17.493], [3.623, 5.147, 21.633], [7.125, 3.713, 23.164], [7.125, 6.521, 23.104], [3.624, 1.273, 23.111], [9.27, 6.798, 18.961], [1.872, 4.032, 21.345], [10.221, 6.886, 14.36], [7.568, 5.247, 15.364], [8.874, 4.027, 21.341], [5.373, 2.562, 22.737], [8.874, 7.812, 22.735], [7.13, 2.809, 19.304], [0.123, 6.521, 23.108], [3.624, -0.1, 21.638], [1.867, 6.558, 21.15], [3.646, 5.303, 19.546], [0.124, 1.272, 23.109], [-0.275, 9.407, 16.359], [6.989, 4.409, 17.861], [7.311, 9.651, 17.554], [1.875, 1.31, 21.156], [7.601, 6.34, 12.827], [8.813, 1.72, 19.011], [1.873, 2.564, 22.738], [0.02, 0.143, 19.412], [8.348, 0.878, 17.216], [1.865, 1.327, 19.053], [5.374, 4.03, 21.346], [5.374, 6.555, 21.152], [5.465, 1.597, 19.03], [6.874, 5.424, 19.579], [8.777, 3.558, 17.515], [0.306, 3.191, 15.715], [7.124, -0.103, 21.636], [0.122, 5.149, 21.634], [5.707, 8.333, 18.107], [5.116, 5.559, 17.39], [7.123, 1.271, 23.106], [0.124, -0.1, 21.637], [7.76, 6.404, 17.626], [7.125, 5.146, 21.634], [8.876, 6.555, 21.152], [5.373, 7.812, 22.734], [1.874, 9.284, 21.346], [1.91, 6.508, 19.146], [8.865, 8.709, 18.456], [1.5, 8.782, 14.315], [5.467, 3.063, 17.444], [1.836, 2.354, 15.68], [7.164, 0.193, 19.479], [5.203, 5.273, 13.826], [2.46, 6.42, 14.405], [5.372, 7.247, 15.587], [-0.438, 6.021, 17.076], [2.029, 5.283, 17.694], [0.195, 9.349, 18.096], [1.899, -0.324, 17.82], [0.369, 10.011, 14.911], [6.934, 5.07, 13.743], [8.613, 2.484, 15.291], [2.926, 9.793, 14.667], [1.829, 0.676, 15.079], [3.84, 9.068, 15.908]]}, "run_times": ["melt and quench of 2 cells with the learned potential PET-MAD, 64 runs (163 atoms): 3,071 to 5,896 s each on 4 vCPUs (AMD EPYC, Intel Xeon).", "r²SCAN relaxation, 128 runs (163 atoms): 116 to 960 s each on 16 vCPUs (AMD EPYC, Intel Xeon).", "HSE06 single point, 4 runs (163 atoms): 497 to 855 s each on 16 vCPUs (AMD EPYC, Intel Xeon)."]}